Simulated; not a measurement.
{"formula": "Hf4TiRh5", "space_group": "P4/mmm", "property": "electric field gradients and quadrupole couplings", "method": {"name": "r²SCAN", "program": "dft", "known_error": "In our tests on 74 crystals, 83 quadrupole couplings of various elements lay typically 10% from the measured ones, and within 25% four times in five, though small ones can be far off."}, "notes": ["The gradients are for atoms at rest. Vzz is the tensor's principal value of largest size. A coupling is the size of eQVzz/h, for the isotope's tabulated quadrupole moment Q (Stone, IAEA, INDC(NDS)-0833, 2021). A site's number counts its element's sites in the structure's order.", "Spin–orbit coupling is left out, which can move the gradients at and beside Hf. In our tests it moved some heavy elements' by next to nothing, and Bi's in Bi₂Se₃ by over half."], "structure": {"cell": {"a": 3.195, "c": 16.38}, "sites": [["Hf", "2g", 0, 0, 0.1921], ["Hf", "2g", 0, 0, 0.3968], ["Ti", "1a", 0, 0, 0], ["Rh", "1d", 0.5, 0.5, 0.5], ["Rh", "2h", 0.5, 0.5, 0.0906], ["Rh", "2h", 0.5, 0.5, 0.2925]], "relaxed_in": "r²SCAN", "starting_structure": "a calculated one from the Alexandria database"}, "values": {"sites": {"Hf1": {"Vzz_1e21_V_per_m2": -0.7, "asymmetry": 0.0, "isotope": "177Hf", "quadrupole_coupling_size_MHz": 56.8, "highest_NQR_line_MHz": 12.2}, "Hf2": {"Vzz_1e21_V_per_m2": -4.31, "asymmetry": 0.0, "isotope": "177Hf", "quadrupole_coupling_size_MHz": 351, "highest_NQR_line_MHz": 75.2}, "Ti": {"Vzz_1e21_V_per_m2": 0.25, "asymmetry": 0.0, "Vzz_axis": "along c", "isotope": "49Ti", "quadrupole_coupling_size_MHz": 1.49, "highest_NQR_line_MHz": 0.32}, "Rh1": {"Vzz_1e21_V_per_m2": 1.38, "asymmetry": 0.0}, "Rh2": {"Vzz_1e21_V_per_m2": -2.34, "asymmetry": 0.0}, "Rh3": {"Vzz_1e21_V_per_m2": 0.54, "asymmetry": 0.0}}}, "ground_state": {"method": "r²SCAN", "program": "dft", "energy_above_hull_meV_per_atom": 80, "magnetic_order": "none"}, "notes_on_the_results": {"notes": ["At Hf1, Hf2, Rh1, Rh2 and Rh3, a coarser mesh of k-points may change the gradient by up to a quarter, or by 0.04 × 10²¹ V/m² where it is small."]}, "run_times": {"this_property": ["r²SCAN single point with electric field gradients, 2 runs (10 atoms): 21 s (1,176 k-points) and 36 s (2,352 k-points) on 16 vCPUs (Intel Xeon)."]}}